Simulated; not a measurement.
{"conductor": "PdSi (MnP type)", "space_group": "Pnma (62)", "shape": "a free-standing wire along [100]", "atoms_in_the_bare_cut's_repeat": "Pd14Si14", "nominal_diameter_nm_at_r²SCAN's_lattice": 0.97, "series": ["The wires of PdSi (MnP type) along [100]"], "about": "The ballistic conductance counts the channels that are open along the current, with the atoms at rest. It's the most that this perfect periodic structure could pass, with ideal contacts, and isn't a resistivity: a real line conducts far less once it's longer than a mean free path, and roughness can scatter its surface's states most.", "method": "Plane-wave PAW DFT in VASP, in r²SCAN, PBEsol, RPBE and PBEsol+SOC, at 450 eV, with the datasets Si and Pd, about 11 Å of vacuum and no dipole correction. The structure is r²SCAN's, and in PBEsol and RPBE it's scaled evenly to that method's own bulk volume, without being relaxed again. PBEsol+SOC adds spin–orbit coupling to PBEsol's converged potential, without further self-consistency. The self-consistent run, which gives the work function, has a Gaussian smearing of 0.06 eV, and k-points that span 60 Å or more. In its fixed potential we took the bands and their slopes at 36 k-points in r²SCAN, on a mesh that is 3 times as fine near the Fermi level. Our own script then continued each level linearly across its cell of that mesh, found the chemical potential at 300 K, and averaged the number of open channels over the electrons' energies. The bulk's values are calculated likewise, along the same direction. The nominal diameter and cross-section are those of a cylinder that holds the conductor's atoms at the bulk's mean volume for an atom. The excess energy is at 0 K, over as much of the bulk crystal as its atoms make. 1 fΩ m² is 10⁻¹⁵ Ω m², and one quantum is 77.5 µS.", "structure_found_by": "Of the round cuts of about this diameter through the crystal, we took the one that breaks the fewest bonds for its girth and keeps near the formula, by a count of bonds and not by DFT. It keeps r²SCAN's bulk lattice along its axis, in the shortest repeat. PBEsol relaxed all its atoms, both as cut and from a shaken start with no symmetry. The shaken one ended 0.438 eV lower, and r²SCAN then relaxed that. Longer repeats and other packings weren't searched, so it needn't be the lowest form, and a real wire might reconstruct or break up. r²SCAN's relaxation has 0.1 eV of smearing, and k-points that span 80 Å or more. With those it also tried a start with parallel moments and one with mixed signs. No moment of 0.1 μB stayed that lowers the cell by 3 meV, so the final runs start with no spin. r²SCAN was also searched again with its final run's settings, from parallel and mixed moments, and the lowest settled state is taken if it's over 3 meV lower, in that method alone and with no further relaxation.", "tests": "Our sums gave free electrons' exact conductance within 1% in one, two and three dimensions, but they can miscount at a node or a small gap, usually upwards, unless the mesh there is very fine. Several metals' bulk conductances are within about 1% of those that a second code, our DFT code, gave by another method, and CoSi's and CuAl2's within 3%. A finer mesh moved most tested bulks' by at most about 1%. In six wires, of Cu, Ru, Mo, NiAl, CoSi and NbAs, a cutoff of 600 eV, 5 Å more vacuum or denser k-points in the self-consistent run moved r²SCAN's conductance by at most 1.3%, its excess energy by 0.2% and its work function by 0.09 eV (2%). Two other settings matter more. ", "lab_check": "The conductance hasn't been checked against measurements. The work functions missed our check, on 24 clean faces of ten elements, in films of 1.5 nm or more, against Derry, Kern and Worth's recommended values (as arXiv:1902.07811 quotes them). On average r²SCAN's were 0.28 eV (5.9%) off, PBEsol's 0.20 eV (4.2%) and RPBE's 0.41 eV (8.7%), mostly too low, where our mark was 5%. Their changes between faces were 38 to 43% off, against a mark of 35%, though about 89% had the right sign.", "doubts": ["Some of these results are doubtful; see the notes after them."], "results": {"r²SCAN": {"ballistic_conductance_along": {"[100]": {"in_quanta_of_2e2_over_h": 3.07, "per_area_of_the_cross_section_per_fOhm_m2": 0.321, "the_bulk's_per_fOhm_m2": 0.605, "over_the_bulk's": 0.53, "quanta_with_the_chemical_potential_shifted_by_eV": {"-0.2": 2.27, "-0.1": 3.44, "+0.1": 3.01, "+0.2": 3.49}, "conductivity_over_the_bulk's_if_all_states_had_one_lifetime": 0.374}}, "density_of_states_at_the_chemical_potential_per_eV_and_atom_of_the_conductor": 0.178, "the_bulk's_density_of_states": 0.25, "work_function_eV": 4.72, "excess_energy_eV_per_atom": 0.504, "excess_energy_per_nominal_surface_J_m2": 1.33}, "PBEsol": {"lengths_scaled_by": 0.9943, "ballistic_conductance_along": {"[100]": {"in_quanta_of_2e2_over_h": 3.08, "per_area_of_the_cross_section_per_fOhm_m2": 0.326, "the_bulk's_per_fOhm_m2": 0.604, "over_the_bulk's": 0.539, "quanta_with_the_chemical_potential_shifted_by_eV": {"-0.2": 2.25, "-0.1": 3.42, "+0.1": 3.04, "+0.2": 3.92}, "conductivity_over_the_bulk's_if_all_states_had_one_lifetime": 0.383}}, "density_of_states_at_the_chemical_potential_per_eV_and_atom_of_the_conductor": 0.191, "the_bulk's_density_of_states": 0.26, "work_function_eV": 4.73, "excess_energy_eV_per_atom": 0.565, "excess_energy_per_nominal_surface_J_m2": 1.5}, "RPBE": {"lengths_scaled_by": 1.0116, "ballistic_conductance_along": {"[100]": {"in_quanta_of_2e2_over_h": 3.21, "per_area_of_the_cross_section_per_fOhm_m2": 0.328, "the_bulk's_per_fOhm_m2": 0.581, "over_the_bulk's": 0.565, "quanta_with_the_chemical_potential_shifted_by_eV": {"-0.2": 2.34, "-0.1": 3.53, "+0.1": 3.02, "+0.2": 3.66}, "conductivity_over_the_bulk's_if_all_states_had_one_lifetime": 0.394}}, "density_of_states_at_the_chemical_potential_per_eV_and_atom_of_the_conductor": 0.249, "the_bulk's_density_of_states": 0.273, "work_function_eV": 4.55, "excess_energy_eV_per_atom": 0.391, "excess_energy_per_nominal_surface_J_m2": 1.0}, "PBEsol+SOC": {"lengths_scaled_by": 0.9943, "ballistic_conductance_along": {"[100]": {"in_quanta_of_2e2_over_h": 3.09, "per_area_of_the_cross_section_per_fOhm_m2": 0.327, "the_bulk's_per_fOhm_m2": 0.601, "over_the_bulk's": 0.544, "quanta_with_the_chemical_potential_shifted_by_eV": {"-0.2": 2.31, "-0.1": 3.42, "+0.1": 3.04, "+0.2": 3.95}, "conductivity_over_the_bulk's_if_all_states_had_one_lifetime": 0.385}}, "density_of_states_at_the_chemical_potential_per_eV_and_atom_of_the_conductor": 0.194, "the_bulk's_density_of_states": 0.261}}, "agreement_on_the_conductance_per_area": {"[100]": {"range_across_methods_as_percent_of_their_mean": 2, "it_is": "below the bulk's in every method"}}, "inside_the_wire": {"about": "In r²SCAN. The shares of the conductance along [100] weigh each state by its projections on the atoms' spheres, which favour d orbitals.", "a_bond_joins_atoms_of_the_ideal_cut_within_A": 2.93, "percent_of_the_bulk's_bonds_lost": 24, "mean_change_in_a_bond's_length_percent": -0.6, "widest_distance_across_between_nuclei_A": 9.5, "percent_of_atoms_that_lost_a_bond": 71, "percent_of_the_conductance_on_those": 75}, "structure_in_r²SCAN": {"repeat_A": [[5.5894, 0.0, 0.0]], "currents'_directions": {"[100]": [1.0, 0.0, 0.0]}, "atoms_A": [["Pd", -0.13, 5.215, 9.327], ["Pd", 2.67, 5.204, 9.886], ["Si", 3.776, 5.209, 7.637], ["Si", 1.66, 6.804, 8.224], ["Si", 1.698, 3.516, 8.276], ["Si", 4.445, 7.04, 10.666], ["Si", 4.477, 3.433, 10.756], ["Si", 1.54, 5.274, 12.172], ["Pd", -0.156, 6.758, 6.576], ["Pd", -0.096, 3.602, 6.644], ["Pd", 2.646, 6.62, 5.969], ["Pd", 2.768, 3.676, 6.028], ["Pd", -0.03, 8.256, 9.001], ["Pd", -0.009, 2.139, 9.134], ["Pd", 2.754, 8.396, 9.631], ["Pd", 2.781, 2.045, 9.801], ["Si", 1.133, 4.879, 4.858], ["Pd", 2.728, 7.261, 12.255], ["Pd", 2.742, 3.304, 12.352], ["Si", 3.732, 8.209, 7.45], ["Si", 3.764, 2.14, 7.59], ["Si", 0.928, 8.434, 11.229], ["Si", 0.95, 2.07, 11.377], ["Pd", -0.096, 6.807, 12.777], ["Pd", -0.087, 3.777, 12.86], ["Si", 3.726, 5.307, 13.397], ["Si", 5.768, 6.79, 3.99], ["Si", 4.33, 5.108, 4.892]]}, "notes_on_the_results": {"doubts": ["An atom moved by 1.7 Å from the ideal cut, so this has partly rebuilt itself, and may no longer have the named faces or the crystal's packing."]}, "run_times": ["r²SCAN relaxation of a bulk crystal, in VASP, 2 runs (8 atoms): 133 to 293 s each on 16 vCPUs (AMD EPYC).", "r²SCAN bands of a bulk crystal, in VASP (8 atoms): 978 s on 32 vCPUs (AMD EPYC).", "PBEsol relaxation of a bulk crystal, in VASP, 2 runs (8 atoms): 43 to 218 s each on 16 vCPUs (Intel Xeon).", "PBEsol bands of a bulk crystal, in VASP (8 atoms): 445 s on 32 vCPUs (AMD EPYC).", "RPBE relaxation of a bulk crystal, in VASP, 2 runs (8 atoms): 90 to 262 s each on 16 vCPUs (AMD EPYC, Intel Xeon).", "RPBE bands of a bulk crystal, in VASP (8 atoms): 380 s on 32 vCPUs (AMD EPYC).", "PBEsol bands with spin–orbit coupling of a bulk crystal, in VASP (8 atoms): 1,431 s on 32 vCPUs (AMD EPYC).", "PBEsol relaxation of a wire, in VASP, which ended unfinished (28 atoms): 1,325 s on 32 vCPUs (AMD EPYC).", "PBEsol relaxation of a wire, in VASP, 2 runs (28 atoms): 1,157 to 1,170 s each on 32 vCPUs (AMD EPYC).", "r²SCAN relaxation of a wire, in VASP (28 atoms): 2,849 s on 32 vCPUs (AMD EPYC).", "r²SCAN single point of a wire, in VASP, 4 runs (28 atoms): 761 to 1,599 s each on 32 vCPUs (AMD EPYC, Intel Xeon).", "r²SCAN bands of a wire, in VASP (28 atoms): 1,686 s on 32 vCPUs (AMD EPYC).", "r²SCAN single point of a bulk crystal, in VASP (8 atoms): 484 s on 16 vCPUs (AMD EPYC).", "PBEsol bands of a wire, in VASP (28 atoms): 883 s on 32 vCPUs (AMD EPYC).", "PBEsol single point of a bulk crystal, in VASP (8 atoms): 151 s on 16 vCPUs (AMD EPYC).", "RPBE bands of a wire, in VASP (28 atoms): 936 s on 32 vCPUs (AMD EPYC).", "RPBE single point of a bulk crystal, in VASP (8 atoms): 105 s on 16 vCPUs (AMD EPYC).", "PBEsol bands with spin–orbit coupling of a wire, in VASP (28 atoms): 3,953 s on 32 vCPUs (AMD EPYC)."]}